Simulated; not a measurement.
{"formula": "K2BaCeSe4", "space_group": "P2/m", "property": "effective masses", "method": {"name": "r²SCAN+rVV10 without spin–orbit coupling or phonons, as the bare bands' conductivity masses, averaged over each edge's carriers at 300 K", "program": "The DFT code and BoltzTraP2 26.3.1"}, "notes": ["A carrier's mass is the harmonic mean over directions.", "The distance to the next band is the least at one k-point, among the states within 0.1 eV of the edge.", "Values are capped at 50 mₑ. A heavier mass is only rough, and the interpolation's noise can make it far too light.", "Coordinates of k are in the reciprocal axes of the conventional cell.", "The remaining notes are on the crystal's structure and ground state.", "r²SCAN leaves the 4f electron of trivalent Ce at the Fermi level, which can make an insulator a metal. A partly filled 4f shell has several states in r²SCAN, and a calculation can end in one that is up to 0.1 eV per atom above the lowest."], "caution": "Some of these results are doubtful; see the notes after them.", "structure": {"cell": {"a": 7.85, "b": 4.445, "c": 7.919, "beta": 108.81}, "sites": [["K", "1a", 0, 0, 0], ["K", "1e", 0.5, 0.5, 0], ["Ba", "1f", 0, 0.5, 0.5], ["Ce", "1g", 0.5, 0, 0.5], ["Se", "2m", 0.2771, 0, 0.7178], ["Se", "2n", 0.2887, 0.5, 0.2897]], "relaxed_in": "r²SCAN+rVV10", "starting_structure": "a calculated one from the Alexandria database"}, "values": {"electron_mass_mₑ": 21, "electron_masses_by_direction_mₑ": {"along b": 7.1, "at 9° from [101]": "over 50", "at 9° from [10−1]": "over 50"}, "electron_density_of_states_mass_mₑ": 21, "effective_density_of_conduction_states_at_300_K_per_cm3": 2.5e+21, "conduction_bottom_at": "zone-boundary point k = (0, 0.5, 0.5)", "distance_to_the_next_conduction_band_eV": 0.0, "hole_mass_mₑ": 1.2, "hole_masses_by_direction_mₑ": {"normal to the bc plane": 0.65, "along b": 1.6, "along c": 2.3}, "hole_density_of_states_mass_mₑ": 1.3, "effective_density_of_valence_states_at_300_K_per_cm3": 3.5e+19, "valence_top_at": "zone-boundary point k = (0.5, 0, −0.5)", "distance_to_the_next_valence_band_eV": 0.12}, "ground_state": {"method": "r²SCAN+rVV10", "program": "dft", "energy_above_hull_meV_per_atom": 32, "magnetic_order": "none"}, "notes_on_the_results": {"notes": ["Electrons, whose edge lies at the zone-boundary point k = (0, 0.5, 0.5): 7.11 mₑ along b, 510 at 9° from [101] and over 1300 at 9° from [10−1], with a harmonic mean of 20.9. Their density-of-states mass, with all bands and valleys, is 21.5 mₑ. At the edge's own wavevector, the next band lies 0.06 eV higher. Among the states within 0.1 eV of the edge, that vertical distance falls to zero.", "HSE06 puts the conduction bottom at zone-boundary point k = (0.5, 0.5, 0), so the electrons' masses may differ from these.", "The gap of these bands, 0.81 eV, is well under HSE06's with spin–orbit coupling, 1.48, so their edges may be other states than the real ones, or have other shapes.", "The conduction band may be cerium's 4f, which r²SCAN misplaces.", "The remaining notes are on the crystal's structure and ground state.", "At its size, the gap in r²SCAN+rVV10 is typically 20 to 40% too narrow, by our tests, and can be under half the real one.", "Its Ce comes out tetravalent, with no moment, which is doubtful in a compound without N, O, F or Cl: in our tests Ce was trivalent in all 30 such compounds that had a gap and a measured structure, though most of their formulas ask for that. So the real crystal, if it exists, may have moments on Ce, and then a narrower gap or none, whatever the method's usual error."], "on_the_method": {"known_error": "We have no test on bands as narrow as its electrons', whose masses depend strongly on the functional, and whose real carriers often hop as small polarons."}}, "run_times": {"this_property": ["r²SCAN+rVV10 single point with band energies, 5 runs (8 atoms, 100 k-points): from 10 s (bands at 200 k-points) to 20 s (bands at 320 k-points) on 16 vCPUs (Intel Xeon), summing to 81 s.", "BoltzTraP2, band interpolation and Boltzmann transport (8 atoms, 10 bands, 534 irreducible k-points): 7 s on 4 vCPUs (AMD EPYC).", "Together these used 22 vCPU-minutes."]}}